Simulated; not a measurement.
{"formula": "Ag2HgI4", "space_group": "I-4", "property": "refractive index and optical absorption", "method": {"name": "r²SCAN+rVV10 by independent particles, moved to HSE06's gap, without excitons, local fields, phonons or spin–orbit coupling", "program": "dft", "known_error": "In our tests on 54 crystals with direct gaps over 1.2 eV, it missed the refractive index measured below the gap by 3% on average, while Abbe numbers were about a quarter too high, and absorption near the edge was often only half the measured."}, "notes": ["The onsets share the error of HSE06's gap. In our tests on 80 compounds of Cu or Ag, HSE06 missed the measured gap by 0.35 eV on average, and was usually too narrow.", "The remaining notes are on the crystal's structure and ground state.", "r²SCAN+rVV10 puts Cu's and Ag's filled d levels too high, so such a compound's gap is typically 1 to 2 eV too narrow, and can close.", "With spin–orbit coupling a gap in r²SCAN+rVV10 is usually too narrow, so it needn't be nearer the real one than the gap without."], "caution": "Some of these results are doubtful; see the notes after them.", "values": {"refractive_index_at_long_wavelengths": 2.28, "electronic_permittivity": 5.18, "refractive_index_at_589_nm": 2.52, "birefringence_at_long_wavelengths": 0.008, "birefringence_at_589_nm": 0.001, "abbe_number": null, "onset_of_direct_absorption_at_1_per_μm_eV": 2.24, "onset_above_band_gap_eV": 0.03, "onset_of_direct_absorption_at_10_per_μm_eV": 2.95, "direct_absorption_at_589_nm_per_μm": 0, "efficiency_of_an_ideal_solar_cell_0.5_μm_thick_by_direct_absorption_percent": 17.4}, "structure": {"cell": {"a": 6.344, "c": 12.636}, "sites": [["Ag", "2a", 0, 0, 0], ["Ag", "2c", 0, 0.5, 0.25], ["Hg", "2b", 0, 0, 0.5], ["I", "8g", 0.23, 0.2703, 0.635]], "relaxed_in": "r²SCAN+rVV10", "starting_structure": "a measured one from the Crystallography Open Database"}, "ground_state": {"method": "r²SCAN+rVV10", "program": "dft", "energy_above_hull_meV_per_atom": 5, "magnetic_order": "none"}, "notes_on_the_results": {"notes": ["Every transition is moved up by 0.67 eV, which makes the least direct gap 2.20 eV, as in HSE06. That is also its band gap.", "The transition across r²SCAN+rVV10's least direct gap, at Γ, is allowed: its Kane energy 2|p|²/m is 3.15 eV, as a mean over polarisations (4.7 across c and 0.00 along c). That is summed over the 2 transitions within about 0.03 eV of the lowest. Another strong transition lies only 0.07 eV higher, and isn't counted.", "The polarisations' onsets lie close together: their spread, from where one reaches 1 per μm to where all do, is 0.06 eV.", "Up to 9 eV, the mean ε₂, smoothed, has peaks of 4.4 at 3.3 eV and 7.2 at 8.0 eV.", "The mean index rises by 0.2047 from 656 to 486 nm, for an Abbe number of 7.4, which doesn't count, since the crystal absorbs at or near those wavelengths.", "Sunlight (AM1.5G) offers 10.5 mA/cm² above the band gap of 2.20 eV, of which a film 500 nm thick on a mirror, with no reflection at its front, absorbs 9.9. With only the radiative loss of a perfect absorber with that gap, a film's efficiency would be 17.4%.", "Spin–orbit coupling, which is left out, narrows the least direct gap by 0.30 eV, and may move the onsets by as much. The absorption at 589 nm could then be much stronger. A solar cell's efficiency could be far from this one."]}, "run_times": {"this_property": ["HSE06 single point with band energies (7 atoms, 4×4×4 k-mesh, bands at 2 k-points): 48 s on 16 vCPUs (AMD EPYC).", "r²SCAN+rVV10 single point with independent-particle optics, 2 runs (7 atoms, 75 k-points): 43 s (1 k-point for the optics, 16 empty bands) and 3.0 min (44 empty bands) on 4 vCPUs (AMD EPYC).", "Together these used 28 vCPU-minutes."]}}